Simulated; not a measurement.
{"formula": "LaCuAg", "space_group": "C2/m", "property": "orbital make-up of the electronic states", "method": {"name": "r²SCAN, with Löwdin's projections of the states", "program": "our DFT code", "known_error": "In our tests on 61 crystals, our DFT code and VASP agreed within 0.05 eV on a centre and 1 point on a share nine times in ten, but another choice of orbitals often changes a share by 10 to 60% of itself, and typically moves a centre by 0.1 eV, or by 0.3 for an early metal's d and 0.7 for a metal's p."}, "notes": ["Our DFT code projects the states on free atoms' orbitals, made orthogonal by Löwdin's method, and our own script averages over energy, so counts and shares are approximate.", "A shell's centre is the mean energy of the middle 80% of its filled states, over all its element's atoms, and its marks are the means around their 10% and 90% points. Its count includes its share of the bonds, so a formally empty shell has one too.", "Energies are from the Fermi level, and states are counted down to −12 eV, or −17 for La 5d. A shell may have gaps between its marks, so its centre is a mean and needn't be a level. Weight in a distant band can pull a mark far out, and the centre too.", "Densities of states are of both spins, and are converged to about 5%, except beside narrow peaks and in dips. Those at the Fermi level are averaged over about 0.1 eV, so beside a steep edge they take in its tail.", "The rest of the states lies in shells that aren't named, such as most elements' outer s, or in no orbital, as between the atoms. Most metals' empty p shells aren't projected on, so their neighbours' counts and shares take in part of that weight.", "The d shell of La is wide enough to take in part of the neighbours' states, so its weight in the filled states and at the Fermi level can be too high.", "The f shell of La is empty in the free atom, so its count is mixed in from other states, and its weight in the filled states and at the Fermi level depends much on the projection."], "structure": {"cell": {"a": 10.288, "b": 4.292, "c": 7.383, "beta": 125.84}, "sites": [["La", "4i", 0.0559, 0, 0.2975], ["Cu", "4i", 0.3601, 0, 0.3237], ["Ag", "4i", 0.3176, 0, 0.9084]], "relaxed_in": "r²SCAN", "starting_structure": "a calculated one from the Alexandria database"}, "values": {"filled_shells": {"La 5d": {"electrons_per_atom": 2.4, "centre_eV": -2.12, "lower_mark_eV": -5.2, "upper_mark_eV": -0.3}, "La 4f": {"electrons_per_atom": 0.2, "centre_eV": -1.85, "lower_mark_eV": -5.0, "upper_mark_eV": -0.1}, "Cu 3d": {"electrons_per_atom": 9.7, "centre_eV": -3.16, "lower_mark_eV": -3.9, "upper_mark_eV": -2.6}, "Ag 4d": {"electrons_per_atom": 9.7, "centre_eV": -5.17, "lower_mark_eV": -5.7, "upper_mark_eV": -4.1}}, "states_at_the_fermi_level_per_eV_per_atom": 0.63, "mean_states_per_eV_per_atom_in_ranges_from_the_fermi_level": {"−1.5 to 0 eV": 0.45, "−0.3 to 0 eV": 0.58, "0 to 0.3 eV": 0.66, "0 to 1.5 eV": 0.86}, "shares_at_the_fermi_level_percent": {"La 5d": 56, "La 4f": 7, "Cu 3d": 4, "Ag 4d": 2, "the rest": 31}, "states_at_the_fermi_level_per_eV_per_atom_of_its_element": {"La 5d": 1.07, "La 4f": 0.14, "Cu 3d": 0.069, "Ag 4d": 0.037}}, "ground_state": {"method": "r²SCAN", "program": "our DFT code", "energy_above_hull_meV_per_atom": 22, "magnetic_order": "none"}, "notes_on_the_results": {"notes": ["Within 1.5 eV of the Fermi level the density of states, per eV and atom and averaged over about 0.1 eV, is highest (1.05) at +0.70 eV. Within 1.5 eV of the Fermi level it is lowest (0.31) at −1.15 eV."]}, "run_times": {"this_property": ["Our DFT code, r²SCAN single point with density of states (6 atoms, 10×10×10 k-mesh, 18×18×18 k-mesh for the density of states): 57 s on 16 vCPUs (AMD EPYC)."]}}